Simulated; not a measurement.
{"film": "amorphous In–Ga oxide (In:Ga = 1:1)", "defect": "an oxygen vacancy", "series": "Oxygen vacancies in amorphous In–Ga oxide (In:Ga = 1:1), from site to site", "method": "Plane-wave PAW DFT in our DFT code, at the one k-point (¼, ¼, ¼) and at the film's own fixed lattice. r²SCAN found the structures, with the middle of a smooth cutoff at 330 eV in the searches and then at 540 eV. HSE06, DD-PBE0 and HISS are single points at those structures, at 510 eV. DD-PBE0 has 1/ε∞ = 0.275 of exact exchange, by the film's calculated ε∞, and HISS is a double range-separated hybrid. An even number of electrons was relaxed without spin, and then tested for a lower magnetic state in r²SCAN, but in the hybrids only at saddles with a narrow gap. \"HSE06, relaxed\" is no single point, but has each structure converged again in HSE06. At each charge DFT relaxed starting structures about the site, and for a full shell that stayed there a learned potential proposed more. The lowest form at the site was taken, which needn't be the lowest in the cell. Where hops were searched, it then settled, step by step, into any lower minimum that it reaches with its electrons kept, either over less than 0.2 eV or, if that minimum is no hop away, by a way no higher than its lowest hop. Values are for the settled form unless they say otherwise. A vacancy lies at that O site of the perfect film which is left over when all O are matched to those by the least movement, so it can move while trapped electrons stay on some of the same metals. An ionised one often settles at another site, and its main level then includes that move. Annealing, which wasn't done, would let an ionised one find lower sites and the glass close up further about it, and so raise its levels. A formation energy has the Fermi level at the conduction edge, counts O from ½O₂ and H from ½H₂ at rest, and has Kumagai and Oba's correction for a charge's images. A level (q/q′) is the Fermi level at which those charges tie. Levels are counted from the same method's conduction edge in the perfect cell, with its atoms at rest, so a negative one is in the gap and a positive one in the band. That edge is at Γ, from a 2×2×2 mesh. Electrons that spread over more than a quarter of the atoms are the band's, and give no value. Atoms' shares and charges, lengths and harmonic wavenumbers are r²SCAN's. A free energy adds the ideal gas and three modes for each atom that comes or goes, and no other change in the film's vibrations or edges. To see whether the glass itself had relaxed, each full shell's form was undone, with any missing O put back in the best of up to 25 holes. A form one hop away wasn't, and may include such a gain. It's the end of one of the lowest few hops, and others may end lower. In, Ga and Zn count as bonded to O within 2.65, 2.35 and 2.5 Å, and to H within 2.45, 2.2 and 2.25. A bond to O is broken or made if it passes that by 0.15 Å on both sides. Coordinates are in Å from the O, the vacant site, the H or the middle of two H.", "film's_making": "The film is modelled by 8 cubic, periodic and stoichiometric cells of 180 atoms, with no surface and no hydrogen of their own. A learned potential cooled each from a melt, at 10 K/ps from 1,900 to 700 K, at no pressure. r²SCAN relaxed the cells to zero pressure, though a cube keeps a shear stress of about 1 GPa, and aged them: it put a vacancy (neutral, and +2) or a proton at each O, or a hydride beside each metal atom, relaxed, undid that and relaxed again, and kept any form that was over 0.04 eV lower with no O–O or metal–metal bond. A wider search can still find lower ones. A sputtered or ALD film isn't made so, and its structure may differ.", "known_errors": "At 34 sites r²SCAN's search was repeated with twice the effort and another seed. Of their 60 forms, 49 kept their energy within 0.05 eV. Seven came out lower, by up to 0.4 eV (about 30% of r²SCAN's gap), and four higher, by up to 0.75. Forms in five compositions were relaxed again in cells eight times as large, in r²SCAN at the lower cutoff and with no new search. Some bare vacancies then gave their electrons to the band, and fell by 0.4 to 1.5 eV (30% of r²SCAN's gap or more), so the small cell can hold forms that a film wouldn't. They were all three neutral ones whose filled level lay within 0.3 eV of the conduction edge, three of 13 from there to 0.7, and seven of nine at +1 within 0.6, but none of 13 deeper forms. With electrons kept at the defect, 39 levels moved by 0.05 eV (root mean square; 4% of that gap), and 81 formation energies by 0.06, but 20 others, in which more than five atoms move over 0.5 Å, by 0.18 (15%). At the same structures, 16 r²SCAN levels differed in VASP by 0.04 eV, and 40 formation energies by 0.07 (root mean squares; 3 and 5% of the gap). From each method's conduction edge, 29 levels lay on average 0.57 eV higher in r²SCAN than in the RPA with G₀W₀'s edge, and 0.40 higher in HSE06 (19 and 14% of G₀W₀'s gap). DD-PBE0's and HISS's differed from the RPA's by 2 and 5% of it (root mean squares), though their gaps are 17% wider. Where the ionised vacancy barely stays at its site, how far it settles depends on the search. ", "lab_check": "We found no measured thermodynamic level or formation energy of this defect in an amorphous film, so those and their trends with composition are unchecked. In crystalline ZnO, each method makes the vacancy deep, with no stable +1 charge, as is observed. Its filled level's depth there was 32% (1.0 eV) less than its absorption peak's energy in HSE06, which misses our bar of 0.8 eV, and 9 to 11% less in DD-PBE0 and HISS. With no bar set, 53 neutral vacancies' filled levels in amorphous InGaZnO₄ were compared with the mean optical depths of states in two sorts of transistor, which were put down to vacancies only by comparison with DFT. On average HSE06's were 17 and 31% too shallow, DD-PBE0's 36 and 13% too deep, and HISS's within 15%. HSE06's gap of amorphous InGaZnO₄ is 21% under measured ones, and DD-PBE0's and HISS's are 8 to 9% over.", "cell": {"atoms": "In36 Ga36 O108", "side_Å": 13.23, "film's_density_g/cm³": 6.02}, "site": "cell 6, site 79 (In3Ga), an O that was chosen at random, apart from its cell's others", "that_O_in_the_perfect_film": {"its_metals_(and_how_many_O_each_has)": "Ga at 2.02 Å (5 O), In at 2.09 Å (5 O), In at 2.17 Å (5 O), In at 2.33 Å (5 O)", "Bader_charge_e": -1.29, "electron's_potential_energy_over_the_mean_at_O_eV": -0.69, "atoms_within_3.5_Å_xyz": "O 0.00 0.00 0.00; Ga -0.08 -1.53 1.32; In 0.38 -1.21 -1.66; In 1.52 1.10 1.10; In -1.75 1.42 -0.61; O 0.88 -0.33 2.48; O -0.99 -2.46 -0.35; O -2.87 0.29 0.79; O -0.39 2.26 -1.97; O 2.45 1.70 -0.77; O 0.68 2.99 0.96; O -1.64 -1.57 2.28; O -0.90 -0.87 -3.19; O 1.15 -2.91 1.55"}, "cell's_gap_eV": {"r²SCAN": 1.8, "HSE06": 2.84, "DD-PBE0": 3.78, "HISS": 3.79, "HSE06, relaxed": 2.9}, "calculated_static_permittivity_in_the_correction": 12.9, "charges": [{"charge": "+2", "starting_structures": "28, of which 5 went to another place or bonding", "film's_change": {"furthest_move": "In by 0.77 Å", "move_over_0.5_Å": "1 In and 1 O", "bonds_broken": "1 In–O", "bonds_made": "3 In–O"}, "atoms_within_3.5_Å_xyz": "O 0.59 -0.26 2.06; In 1.63 1.14 1.08; Ga -0.04 -1.92 1.45; O -0.63 -2.41 -0.26; In -2.00 1.57 -0.68; O -2.57 0.31 0.87; In 0.38 -1.86 -2.06; O -0.45 2.20 -1.91; O 2.41 1.63 -0.80; O 0.70 2.97 0.96; O -1.62 -1.81 2.33; O -0.93 -0.80 -3.17", "formation_energy_eV": {"r²SCAN": 4.48, "HSE06": 4.67, "DD-PBE0": 5.53, "HISS": 5.81, "HSE06, relaxed": 4.76}, "of_which_the_images'_correction_in_r²SCAN_eV": 0.39, "a_lower_form_one_hop_away": {"hop": "the vacancy moves", "barrier_in_r²SCAN_eV": 0.77, "formation_energy_eV": {"r²SCAN": 2.69, "HSE06": 2.86, "DD-PBE0": 3.69, "HISS": 3.81, "HSE06, relaxed": 2.94}}}, {"charge": "+1", "starting_structures": "3", "trapped_electrons": {"of_the_highest_filled_level": "In with 4 O has 27% (and gains 0.45 e), In with 4 O has 9% (and gains 0.17 e)", "closest_of_those_metals": "In–In at 3.41 Å, against 3.77 in the perfect film"}, "film's_change": {"furthest_move": "O by 0.44 Å", "bonds_made": "1 In–O"}, "trapped_electrons'_Kohn–Sham_level_eV": {"r²SCAN": -1.21, "HSE06": -1.79, "DD-PBE0": -2.65, "HISS": -2.4, "HSE06, relaxed": -1.75}, "formation_energy_eV": {"r²SCAN": 4.19, "HSE06": 4.26, "DD-PBE0": 4.73, "HISS": 5.11, "HSE06, relaxed": 4.31}, "of_which_the_images'_correction_in_r²SCAN_eV": 0.11}, {"charge": "0", "starting_structures": "33", "trapped_electrons": {"of_the_highest_filled_level": "In with 4 O has 23% (and gains 0.75 e), In with 4 O has 11% (and gains 0.30 e)", "closest_of_those_metals": "In–In at 3.00 Å, against 3.77 in the perfect film"}, "film's_change": {"furthest_move": "In by 0.52 Å", "move_over_0.5_Å": "1 In", "bonds_made": "1 In–O"}, "atoms_within_3.5_Å_xyz": "In 0.45 -0.79 -1.36; In 1.51 0.95 0.83; O 0.67 -0.35 2.23; Ga -0.09 -1.89 1.48; In -1.83 1.48 -0.64; O -0.92 -2.43 -0.18; O -2.60 0.26 0.88; O -0.40 2.28 -1.98; O 0.75 2.91 0.89; O 2.53 1.73 -0.94; O -0.80 -0.88 -3.02; O 1.78 -2.50 -1.37; O -1.64 -1.75 2.44", "trapped_electrons'_Kohn–Sham_level_eV": {"r²SCAN": -1.11, "HSE06": -1.71, "DD-PBE0": -2.56, "HISS": -2.27, "HSE06, relaxed": -1.75}, "formation_energy_eV": {"r²SCAN": 3.41, "HSE06": 3.2, "DD-PBE0": 3.27, "HISS": 3.66, "HSE06, relaxed": 3.2}, "a_lower_form_one_hop_away": {"hop": "the vacancy moves", "barrier_in_r²SCAN_eV": 0.91, "formation_energy_eV": {"r²SCAN": 3.32, "HSE06": 3.19, "DD-PBE0": 3.26, "HISS": 3.69, "HSE06, relaxed": 3.18}}}], "level_(+2/0)_from_the_conduction_edge_eV": {"r²SCAN": -0.54, "HSE06": -0.73, "DD-PBE0": -1.13, "HISS": -1.08, "HSE06, relaxed": -0.78}, "that_level_with_the_lower_forms_one_hop_away_eV": {"r²SCAN": 0.32, "HSE06": 0.17, "DD-PBE0": -0.21, "HISS": -0.06, "HSE06, relaxed": 0.12}, "stable_charge_at_the_conduction_edge,_before_any_hop": {"r²SCAN": "0", "HSE06": "0", "DD-PBE0": "0", "HISS": "0", "HSE06, relaxed": "0"}, "those_methods_agree_on_it": true, "levels_with_every_charge_at_the_chosen_site_eV": {"(+2/+1)": {"r²SCAN": -0.29, "HSE06": -0.41, "DD-PBE0": -0.8, "HISS": -0.71, "HSE06, relaxed": -0.45}, "(+1/0)": {"r²SCAN": -0.79, "HSE06": -1.06, "DD-PBE0": -1.46, "HISS": -1.45, "HSE06, relaxed": -1.11}}, "correlation_energy_U_there,_the_second_electron's_level_less_the_first's_eV": {"r²SCAN": -0.49, "HSE06": -0.65, "DD-PBE0": -0.67, "HISS": -0.75, "HSE06, relaxed": -0.65}, "repeats": [{"method": "Exact exchange with RPA correlation in our DFT code, on r²SCAN's orbitals, with a screening cutoff of 200 eV and at the same k-point and structures. The program warns of so coarse a mesh, but in one InGaZnO₄ cell a 2×2×2 one moved a level and two barriers by under 0.01 eV (about 1% of a barrier). The gap and the edge are G₀W₀'s, on r²SCAN, with a 2×2×2 mesh and a screening cutoff of 100 eV, and the images' correction is r²SCAN's.", "cell's_gap_eV": 3.29, "level_(+2/0)_from_the_conduction_edge_eV": -1.1}], "notes": ["In r²SCAN, HSE06 and relaxed HSE06, the other charge is the stable one after that hop."], "note_on_the_runs": "A run of rough relaxations has up to four, with the time of all and the steps of the longest.", "run_times": ["rough r²SCAN relaxations of a search, in our DFT code, 22 runs (179 to 180 atoms): 53 to 550 s each on 8 vCPUs (AMD EPYC).", "relaxations with a learned potential, and not DFT, 2 runs (179 atoms): 5 s each on one shared H100.", "r²SCAN relaxation and single point, in our DFT code, 4 runs (179 to 180 atoms): 292 to 846 s each on 8 vCPUs (AMD EPYC).", "single points in HSE06, DD-PBE0, HISS, with the search for lower states, in our DFT code, 4 runs (179 to 180 atoms): 37 to 139 s each on one H200.", "HSE06 relaxation and single point, in our DFT code, 4 runs (179 to 180 atoms): 23 to 51 s each on one H200.", "the molecule O₂ in each method, in our DFT code (2 atoms): 256 s on 8 vCPUs (AMD EPYC).", "r²SCAN force constants by finite differences, in our DFT code (180 atoms): 290 s on 8 vCPUs (AMD EPYC).", "single point with r²SCAN, then GW, in our DFT code (180 atoms): 38 s on one H200.", "single point with r²SCAN, then the RPA, in our DFT code, 2 runs (179 atoms): 97 s each on one H200.", "single points in r²SCAN, HSE06, DD-PBE0, HISS, with the search for lower states, in our DFT code (180 atoms): 139 s on one H200.", "single points in HSE06, with the search for lower states, in our DFT code (180 atoms): 39 s on one H200."]}